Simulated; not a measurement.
{"title": "Cl• breaking the last Ge–Si back bond of (*Si)GeCl₃, from the Ge side, on Si₀.₅Ge₀.₅(100)-(2×1), with one Cl on each dimer atom (after 2 Cl₂), at site 2", "sort": "a radical's attack on the last back bond", "process": "chemical etching, by neutral molecules or atoms in a vacuum, with no ions, light or solvent", "equation": "(*Si)GeCl₃ + Cl(g) → *Si• + GeCl₄(g)", "notation": "A star marks an atom that is bound to the rest of the solid, a dot a dangling bond, and (g) one molecule or atom in the gas.", "surface": "Si₀.₅Ge₀.₅(100)-(2×1), with one Cl on each dimer atom. The surface had already been through (*Si)₂(*SiCl)GeCl + Cl₂(g) → (*Si)₂GeCl₂ + *SiCl₂. Then came (*Si)₂GeCl₂ + Cl₂(g) → (*Si)GeCl₃ + *SiCl. Each earlier step gave the lowest such product that a search found, whatever its barrier.", "molecules": ["Cl, chlorine atom"], "series": [{"series": "A radical breaks one of a surface atom's bonds (the surface: Si₀.₅Ge₀.₅(100)-(2×1), with one Cl on each dimer atom; the site: 2; the bond: to *Si (a back bond); the atom's end groups: Cl₃; the atom's bonds to the solid: 1; the atom that the radical attacks: the reacting one; the earlier steps: 2 × Cl₂)", "what_changes": "the etchant", "here": "Cl"}, {"series": "A radical breaks one of a surface atom's bonds (the etchant: Cl; the atom's end groups: Cl₃; the atom's bonds to the solid: 1; the atom that the radical attacks: the reacting one; the earlier steps: 2 × Cl₂; the kind of bond: one to the solid)", "what_changes": "the surface and its site", "here": "Si₀.₅Ge₀.₅(100)-(2×1), with one Cl on each dimer atom; site 2; (*Si)GeCl₃; bond to *Si (a back bond)"}, {"series": "A radical breaks one of a surface atom's bonds (the etchant: Cl; the surface: Si₀.₅Ge₀.₅(100)-(2×1), with one Cl on each dimer atom; the site: 2; the atom's end groups at first: Cl; the atom that the radical attacks: the reacting one; the kind of bond: one to the solid; the earlier steps' gas: Cl₂)", "what_changes": "the number of earlier steps on that atom, and where an atom has unlike bonds the one that breaks", "here": "2, (*Si)GeCl₃, bond to *Si (a back bond)"}, {"series": "A radical breaks one of a surface atom's bonds (the etchant: X; the surface: Si₀.₅Ge₀.₅(100)-(2×1), with one X on each dimer atom; the site: atom 50, (*Si)GeX₃; the bond: to *Si (a back bond); the atom's end groups: X₃; the atom's bonds to the solid: 1; the atom that the radical attacks: the reacting one; the earlier steps: 2 × X₂)", "what_changes": "the halogen X", "here": "Cl"}], "method": {"slab": "The slab was cut from the bulk crystal, with 7 atomic layers and an H-capped back. The lowest 2 layers and their H are held. For this record DFT relaxed all but the 32 held atoms of the slab's 84 (Ge₂₈Si₂₈H₁₆Cl₁₂), in a periodic cell of 11.07 by 11.07 Å at 90° (1.22 nm²) that is 27.5 Å high.", "dft": "Plane-wave PAW DFT, with a cutoff of 510 eV (around which the plane waves fade out), a 2×2 mesh of k-points shifted from Γ by 0.5 and 0.5 of a step, Gaussian smearing of 0.01 eV and a dipole correction. Each gas is one molecule in a box, at the same cutoff. Structures were converged on r²SCAN+rVV10's own forces, to 0.03 eV/Å unless a doubt says otherwise, by our optimiser, in which a learned potential only chooses the next point. Each energy is then a single point with a search for lower electronic states, magnetic ones included. The values in HSE06-D3(BJ), rev-vdW-DF2 and RPBE are such single points on r²SCAN+rVV10's structures, and not those methods' own minima or saddles. RPBE has no dispersion term, so can put a state that dispersion binds, as it does a large adsorbed molecule, far too high.", "search": "Paths were searched with the potential PET-MAD (PET-MAD-S 1.6, learned from r²SCAN without spin), with D3(BJ) added. From 1 choice of reacting atoms it relaxed 94 poses with the bonds half made, tried to climb from 0 of them to saddles, and drove the bonds from 26 other starts, and found 4 paths, repeats included. 5 of the lowest paths were then tried in DFT. The record gives one that runs downhill from the gas if there is one, and otherwise the lowest, preferring those without side reactions. Each saddle has a negative curvature in DFT, and was followed down on both sides. A lower path, or another reaction altogether, may exist. Any barrier between the gas and the path's start wasn't searched for in DFT. Beside those counts, a second search from 20 new starts, with another learned potential, offered DFT two further paths. Paths that begin after some other reaction were refused. The lowest product was also sought by a second search, from new starts. In a further try DFT led the etchant to the bond along 5 open lines, which PET-MAD had helped to choose. On a line, one of the etchant's atoms was held near points 0.2 Å apart while the rest relaxed roughly, and was then let go. Saddles were sought freely from the humps of any line that ended as asked. Of 5 starts, 4 gave the step's new bonds with no other change, and 1 took the etchant to another atom or bond. That gave no sound path that is over 0.1 eV lower.", "clusters": "A value “on a cluster” is the slab's in HSE06-D3(BJ), plus the named method's less HSE06-D3(BJ)'s on H9Cl4Ge3Si2, which is cut from each structure around the reacting atoms, with H on its 9 cut bonds. A gas is its own cluster. Those runs are the DFT code's, all-electron and scalar-relativistic, with the functionals in x2c-TZVPPall with added diffuse functions, and with no counterpoise correction. CCSD(T) is on restricted Hartree–Fock orbitals, with a frozen core and frozen natural orbitals, in x2c-TZVPPall, and MP2 adds the step to x2c-QZVPPall with diffuse functions, without extrapolating. Whatever the cluster leaves out, such as most of a molecule's binding by dispersion, stays the hybrid's. As a test of the cut, the change from r²SCAN+rVV10 to HSE06-D3(BJ) in the barrier differs by 0.01 eV between cluster and slab, or 3% of that value.", "zero_point_terms": "They are harmonic, from the vibrations of 9 atoms at and around the reacting bonds, with all the others held.", "warnings": "The optimiser's points go through the program's interface for dynamics, which can warn of a trajectory's energy whenever the search jumps to an unrelated structure. A real change of electronic state at a given structure shows against its single point, and is then listed as a doubt."}, "known_errors": ["For five abstractions of H from silanes and germane by H or Br atoms in the gas, whose measured activation energies are 0.03 to 0.22 eV, r²SCAN+rVV10 and HSE06-D3(BJ) gave no barrier, and CCSD(T) on r²SCAN+rVV10's paths was 67% too low, so all missed our mark. The highest step of one atom's removal didn't predict the measured activation energies of eight whole etches of Si and SiO₂, and missed our mark. Three of those, all by halogens or their atoms, had a stage for which no path to a stable product was found, and the other five were off by 0.8 eV on average (about 80%).", "In a random 44 steps with a whole barrier, a harder search from another seed moved that by a mean 0.04 eV (3%), and lowered no highest saddle by over 0.05 eV, but in two it found only a barrier 0.3 or 0.5 eV (5 or 48%) higher. Of eight with a partial or stray path, it lowered one by 1.05 eV (75% of those barriers' mean). Of 11 with no barrier, it gave a saddle in one. ", "Energies are electronic ones, extrapolated to no smearing, with no zero-point, thermal or entropy terms and no spin–orbit coupling. They hold for this slab and coverage, and the slab's size wasn't varied for this case.", "A surface that earlier steps prepared may not be in its lowest form. ", "The earlier steps leave the group in a pit, where its neighbours' new atoms can press on it, and its leaving relieves that strain. ", "A radical's barrier depends on the side from which it comes, and even a harder search can miss the best side. "], "doubts": ["Semilocal DFT spreads an unpaired electron too widely, which usually lowers a radical's barriers, and can remove them.", "Spin–orbit coupling is left out. It lowers a free halogen atom more than a bound one, so energies from the gas are too low, slightly for Cl and most for I.", "The alloy is one random arrangement, with each layer half Ge and every dimer Si–Ge, whereas Ge gathers at a real face.", "Some of these results are doubtful; see the notes after them."], "reacting_bonds": {"mechanism_searched": "The radical binds to the reacting Ge atom, and the bond parts. An attack on the bond's other atom is another step.", "site_and_mechanism": "directly", "bonds_to_form": ["Ge50–Cl85"], "bonds_to_break": ["Ge50–Si47"]}, "outcome": "One saddle was found on the path.", "values": [{"quantity": "barrier", "definition": "The energy of the saddle less that of the path's start.", "eV": {"r²SCAN+rVV10": 0.39, "CCSD(T) on a cluster": 0.6, "HSE06-D3(BJ)": 0.46, "rev-vdW-DF2": 0.22, "RPBE": 0.41, "ωB97M-V on a cluster": 0.55}, "agreement": "The slab's 3 methods with dispersion span 0.24 eV, or 62% of r²SCAN+rVV10's value.", "zero_point_term_to_add_eV": {"r²SCAN+rVV10": -0.01}}, {"quantity": "saddle's energy from the gas", "definition": "The energy of the saddle less that of the reactants apart. It's negative where the saddle lies below the gas's level.", "eV": {"r²SCAN+rVV10": 0.02, "CCSD(T) on a cluster": 0.48, "HSE06-D3(BJ)": 0.17, "rev-vdW-DF2": -0.24, "RPBE": 0.28, "ωB97M-V on a cluster": 0.35}, "agreement": "The slab's 3 methods with dispersion disagree on the sign, and span 0.41 eV.", "zero_point_term_to_add_eV": {"r²SCAN+rVV10": 0.0}}, {"quantity": "reverse barrier", "definition": "The energy of the saddle less that of the path's end.", "eV": {"r²SCAN+rVV10": 3.68, "CCSD(T) on a cluster": null, "HSE06-D3(BJ)": 3.74, "rev-vdW-DF2": 3.26, "RPBE": 4.93, "ωB97M-V on a cluster": null}, "agreement": "The slab's 3 methods with dispersion span 0.48 eV, or 13% of r²SCAN+rVV10's value.", "zero_point_term_to_add_eV": {"r²SCAN+rVV10": -0.02}}, {"quantity": "largest rise", "definition": "Each method's own largest rise from one state to a later one, between the reactants and the products, among the states that it calculated. In r²SCAN+rVV10 it's from the path's start to the saddle.", "eV": {"r²SCAN+rVV10": 0.39, "CCSD(T) on a cluster": 0.6, "HSE06-D3(BJ)": 0.46, "rev-vdW-DF2": 0.31, "RPBE": 0.41, "ωB97M-V on a cluster": 0.55}, "agreement": "The slab's 3 methods with dispersion span 0.15 eV, or 38% of r²SCAN+rVV10's value.", "zero_point_term_to_add_eV": {"r²SCAN+rVV10": -0.01}}, {"quantity": "adsorption energy", "definition": "The energy of the path's start less that of the reactants apart. It's negative where the gas binds, before it reacts. Only places near the reacting sites were searched.", "eV": {"r²SCAN+rVV10": -0.37, "CCSD(T) on a cluster": -0.12, "HSE06-D3(BJ)": -0.29, "rev-vdW-DF2": -0.46, "RPBE": -0.12, "ωB97M-V on a cluster": -0.2}, "agreement": "The slab's 3 methods with dispersion agree on the sign, and span 0.17 eV, or 46% of r²SCAN+rVV10's value. RPBE, without dispersion, has the same sign as r²SCAN+rVV10.", "zero_point_term_to_add_eV": {"r²SCAN+rVV10": 0.01}}, {"quantity": "reaction energy", "definition": "The energy of the products apart less that of the reactants apart. It's negative where the step releases energy. The surface after was relaxed from this path's end, and may not be in its lowest form.", "eV": {"r²SCAN+rVV10": -3.32, "CCSD(T) on a cluster": null, "HSE06-D3(BJ)": -3.14, "rev-vdW-DF2": -3.19, "RPBE": -4.85, "ωB97M-V on a cluster": null}, "agreement": "The slab's 3 methods with dispersion agree on the sign, and span 0.18 eV, or 5% of r²SCAN+rVV10's value. RPBE, without dispersion, has the same sign as r²SCAN+rVV10.", "zero_point_term_to_add_eV": {"r²SCAN+rVV10": 0.01}}, {"quantity": "reaction energy before anything leaves", "definition": "The energy of the path's end less that of the reactants apart.", "eV": {"r²SCAN+rVV10": -3.66, "CCSD(T) on a cluster": null, "HSE06-D3(BJ)": -3.56, "rev-vdW-DF2": -3.5, "RPBE": -4.65, "ωB97M-V on a cluster": null}, "agreement": "The slab's 3 methods with dispersion agree on the sign, and span 0.16 eV, or 4% of r²SCAN+rVV10's value. RPBE, without dispersion, has the same sign as r²SCAN+rVV10.", "zero_point_term_to_add_eV": {"r²SCAN+rVV10": 0.02}}, {"quantity": "desorption energy of what leaves", "definition": "The energy of the products apart less that of the path's end. It includes the surface's relaxation afterwards, and no barrier to it was searched for.", "eV": {"r²SCAN+rVV10": 0.33, "CCSD(T) on a cluster": null, "HSE06-D3(BJ)": 0.42, "rev-vdW-DF2": 0.31, "RPBE": -0.2, "ωB97M-V on a cluster": null}, "agreement": "The slab's 3 methods with dispersion agree on the sign, and span 0.11 eV, or 33% of r²SCAN+rVV10's value. RPBE, without dispersion, has the opposite sign to r²SCAN+rVV10.", "zero_point_term_to_add_eV": {"r²SCAN+rVV10": -0.01}}], "rate_constants": {"about": "log₁₀ of rates in s⁻¹ over one saddle at one site, by harmonic transition-state theory. Each takes its method's energies, and r²SCAN+rVV10's quantum vibrations of the atoms that the zero-point terms cover, with those under 50 cm⁻¹ raised to that. The spread is that of the methods with dispersion. It isn't the whole error, since tunnelling, other paths, anharmonic motion and the other atoms' entropy are left out. None is given where a barrier is too low for the theory, or from a molecule that the method binds by under 3kT. They haven't been checked against measurements, and aren't rates of growth or etching.", "tables": [{"of": "From the gas over the saddle. It's for a free site and an ideal gas at 1 Torr, and holds while adsorbed molecules mostly desorb again. None is given where they would mostly fill the site.", "rates": [{"celsius": 25, "log10_per_second": {"r²SCAN+rVV10": 3.6, "CCSD(T) on a cluster": -4.2, "HSE06-D3(BJ)": 1.0, "rev-vdW-DF2": null, "RPBE": -0.9, "ωB97M-V on a cluster": -1.9}}, {"celsius": 250, "log10_per_second": {"r²SCAN+rVV10": 3.8, "CCSD(T) on a cluster": -0.6, "HSE06-D3(BJ)": 2.4, "rev-vdW-DF2": null, "RPBE": 1.3, "ωB97M-V on a cluster": 0.7}}, {"celsius": 600, "log10_per_second": {"r²SCAN+rVV10": 4.0, "CCSD(T) on a cluster": 1.3, "HSE06-D3(BJ)": 3.2, "rev-vdW-DF2": null, "RPBE": 2.5, "ωB97M-V on a cluster": 2.1}}]}, {"of": "From the path's start over the saddle. The molecule can desorb instead, so this doesn't rank gases by how readily they react.", "rates": [{"celsius": 25, "log10_per_second": {"r²SCAN+rVV10": 5.8, "CCSD(T) on a cluster": 2.2, "HSE06-D3(BJ)": 4.5, "rev-vdW-DF2": 8.7, "RPBE": 5.5, "ωB97M-V on a cluster": 3.1}, "spread_in_decades": 6.5}, {"celsius": 250, "log10_per_second": {"r²SCAN+rVV10": 8.6, "CCSD(T) on a cluster": null, "HSE06-D3(BJ)": 7.8, "rev-vdW-DF2": 10.2, "RPBE": null, "ωB97M-V on a cluster": 7.0}}, {"celsius": 600, "log10_per_second": {"r²SCAN+rVV10": 10.1, "CCSD(T) on a cluster": null, "HSE06-D3(BJ)": 9.6, "rev-vdW-DF2": 11.1, "RPBE": null, "ωB97M-V on a cluster": null}}]}, {"of": "Backwards from the path's end over the saddle. The molecule can desorb instead, so this doesn't rank gases by how readily they react.", "rates": [{"celsius": 25, "log10_per_second": {"r²SCAN+rVV10": -50.0, "HSE06-D3(BJ)": -50.9, "rev-vdW-DF2": -42.9, "RPBE": null}, "spread_in_decades": 8.0}, {"celsius": 250, "log10_per_second": {"r²SCAN+rVV10": -23.3, "HSE06-D3(BJ)": -23.8, "rev-vdW-DF2": -19.3, "RPBE": null}, "spread_in_decades": 4.5}, {"celsius": 600, "log10_per_second": {"r²SCAN+rVV10": -9.1, "HSE06-D3(BJ)": -9.5, "rev-vdW-DF2": -6.7, "RPBE": null}, "spread_in_decades": 2.8}]}]}, "notes": ["A separate search over sites and conformers found no product of this equation alone that lies more than 0.05 eV below this path's.", "In the potential, 2 of the 4 paths that were found reached the product with no saddle.", "CCSD(T) on a cluster gave no energy for the path's end and the surface after the step. A closed shell or a doublet on the cluster can't stand for the slab's spin.", "ωB97M-V on a cluster gave no energy for the path's end and the surface after the step. A closed shell or a doublet on the cluster can't stand for the slab's spin."], "states": {"about": "All of these are r²SCAN+rVV10's, unless a key names another method. An atom's number is its place in the cell, and a bonded neighbour is any atom within about 1.3 times the sum of the covalent radii, which at a saddle can be a mere contact. Energies count from the surface before the step, with any arriving gas far away. An imaginary wavenumber is from DFT's curvature along a direction that the optimiser's model gave, so its size is a lower limit. Bader's charges are left out where their basins were doubtful, and on a slab with covalent bonds between like atoms, where their signs can mislead. Löwdin's are on another scale, and are too positive by the electrons that their orbitals miss, as their mean shows. Atoms' moments are Hirshfeld's. A slab's gap and edges are those of the whole thin slab at its k-points, surface states and underside included, so they aren't the material's own. Those points omit Γ, so they can overstate even the slab's gap, and serve only to compare states. Where a molecule has no bound empty level, its LUMO is a state of its box. The dipole is the whole cell's, and is positive where its positive end is on top.", "in_order": [{"state": "the surface before the step", "is": "a minimum", "lengths_Å": {"Ge50–Si47": 2.52}, "bonded_neighbours_Å": {"Si47": "Si55 2.37, Ge38 2.46, Ge39 2.48, Ge50 2.52", "Ge50": "Cl83 2.17, Cl81 2.17, Cl74 2.17, Si47 2.52"}, "loewdin_charges_e": {"Si47": 0.11, "Ge50": 0.7, "mean of all atoms": 0.04}, "gap_eV": {"r²SCAN+rVV10": 1.56, "HSE06-D3(BJ)": 1.98}, "band_edges_from_the_vacuum_eV": {"r²SCAN+rVV10": {"highest_filled": -6.51, "lowest_empty": -4.95}, "HSE06-D3(BJ)": {"highest_filled": -6.79, "lowest_empty": -4.81}}, "dipole_e_Å": -1.03}, {"state": "the arriving gas", "is": "an atom of Cl", "bonded_neighbours_Å": {"Cl85": "none"}, "loewdin_charges_e": {"Cl85": 0.01, "mean of all atoms": 0.01}, "moments_muB": {"molecule": 1.0, "Cl85": 1.0}}, {"state": "the path's start", "is": "a minimum", "energy_eV": -0.37, "lengths_Å": {"Ge50–Cl85": 3.81, "Ge50–Si47": 2.53}, "bonded_neighbours_Å": {"Si47": "Si55 2.37, Ge38 2.46, Ge39 2.48, Ge50 2.53", "Ge50": "Cl83 2.16, Cl81 2.16, Cl74 2.21, Si47 2.53", "Cl85": "none"}, "loewdin_charges_e": {"Si47": 0.11, "Ge50": 0.69, "Cl85": -0.17, "mean of all atoms": 0.04}, "moments_muB": {"cell": 1.0, "Cl85": 0.77, "Cl74": 0.19}, "gap_eV": {"r²SCAN+rVV10": 0.7, "HSE06-D3(BJ)": 1.34}, "dipole_e_Å": -1.27}, {"state": "the saddle", "is": "a saddle", "energy_eV": 0.02, "lengths_Å": {"Ge50–Cl85": 2.72, "Ge50–Si47": 2.64}, "angles_deg": {"Si47–Ge50–Cl85": 130}, "imaginary_wavenumber_per_cm": 158, "bonded_neighbours_Å": {"Si47": "Si55 2.34, Ge38 2.47, Ge39 2.49, Ge50 2.64", "Ge50": "Cl83 2.16, Cl81 2.18, Cl74 2.36, Cl85 2.72, Si47 2.64", "Cl85": "Ge50 2.72"}, "loewdin_charges_e": {"Si47": 0.12, "Ge50": 0.71, "Cl85": -0.17, "mean of all atoms": 0.04}, "moments_muB": {"cell": 1.0, "Cl85": 0.58, "Cl74": 0.27}, "gap_eV": {"r²SCAN+rVV10": 0.16, "HSE06-D3(BJ)": 0.64}, "dipole_e_Å": -1.14}, {"state": "the path's end", "is": "a minimum", "energy_eV": -3.66, "lengths_Å": {"Ge50–Cl85": 2.11, "Ge50–Si47": 6.56}, "bonded_neighbours_Å": {"Si47": "Si55 2.32, Ge38 2.35, Ge39 2.38", "Ge50": "Cl81 2.11, Cl85 2.11, Cl83 2.12, Cl74 2.12", "Cl85": "Ge50 2.11"}, "loewdin_charges_e": {"Si47": 0.07, "Ge50": 1.04, "Cl85": -0.19, "mean of all atoms": 0.04}, "moments_muB": {"cell": 1.0, "Si47": 0.51}, "gap_eV": {"r²SCAN+rVV10": 0.94, "HSE06-D3(BJ)": 1.26}, "dipole_e_Å": -0.84}, {"state": "the surface after the step", "is": "a minimum", "bonded_neighbours_Å": {"Si47": "Si55 2.32, Ge38 2.35, Ge39 2.37"}, "loewdin_charges_e": {"Si47": 0.07, "mean of all atoms": 0.04}, "moments_muB": {"cell": 1.0, "Si47": 0.51}, "gap_eV": {"r²SCAN+rVV10": 0.94, "HSE06-D3(BJ)": 1.26}, "band_edges_from_the_vacuum_eV": {"r²SCAN+rVV10": {"highest_filled": -5.9, "lowest_empty": -4.96}, "HSE06-D3(BJ)": {"highest_filled": -6.13, "lowest_empty": -4.87}}, "dipole_e_Å": -0.85}, {"state": "the leaving gas", "is": "a molecule of GeCl₄", "lengths_Å": {"Ge50–Cl85": 2.11}, "bonded_neighbours_Å": {"Ge50": "Cl85 2.11, Cl74 2.11, Cl81 2.11, Cl83 2.12", "Cl85": "Ge50 2.11"}, "loewdin_charges_e": {"Ge50": 1.06, "Cl85": -0.19, "mean of all atoms": 0.06}, "homo_lumo_gap_eV": {"r²SCAN+rVV10": 5.29, "HSE06-D3(BJ)": 6.33}}]}, "structures": {"about": "Positions in Å of the reacting groups and the atoms that hold them, with the vacuum along +z. The minima and saddles are r²SCAN+rVV10's. The slab is periodic in its plane, so two bonded atoms may be printed a cell apart.", "the path's start": "Ge38 10.99 8.35 12.59; Ge39 8.41 11.01 12.77; Si47 9.91 9.76 14.28; Ge50 9.27 9.23 16.68; Si55 11.88 10.73 15.16; Cl74 8.78 11.37 16.92; Cl81 11.08 8.69 17.72; Cl83 7.82 8.45 18.07; Cl85 9.33 11.75 19.53", "the saddle": "Ge38 10.97 8.36 12.60; Ge39 8.42 11.01 12.78; Si47 9.91 9.75 14.33; Ge50 9.34 9.37 16.88; Si55 11.88 10.73 15.12; Cl74 8.47 11.53 16.49; Cl81 11.13 8.54 17.81; Cl83 7.74 8.44 17.99; Cl85 9.31 11.13 18.96", "the path's end": "Ge38 11.04 8.29 12.40; Ge39 8.37 11.06 12.58; Si47 9.84 9.70 13.85; Ge50 9.20 7.81 20.10; Si55 11.57 10.59 15.11; Cl74 8.13 9.06 18.76; Cl81 11.27 7.97 19.71; Cl83 8.56 5.81 19.83; Cl85 8.81 8.42 22.09"}, "notes_on_the_results": {"doubts": ["The layer is crowded, with a Cl of the reacting atom 3.06 Å from another atom's, and the energies include that strain or its relief.", "The program warned of the electronic state or energy of the path's end (changed spin)."]}, "run_times": ["search for the lowest product with the learned potential PET-MAD and D3(BJ), 3 runs (82 to 85 atoms): 120 to 290 s each on 16 vCPUs (AMD EPYC, Intel Xeon).", "r²SCAN+rVV10 relaxation, with the learned potential PET-MAD choosing the steps, 14 runs (80 to 85 atoms): 36 to 1,972 s each on 16 vCPUs (AMD EPYC, Intel Xeon).", "r²SCAN+rVV10 single point, with a search for lower electronic states, 17 runs (80 to 85 atoms): 75 to 452 s each on 16 vCPUs (AMD EPYC, AMD EPYC 9755, Intel Xeon).", "r²SCAN+rVV10 relaxation of a molecule in the DFT code, with the learned potential PET-MAD choosing the steps, 4 runs (1 to 5 atoms): 10 to 75 s each on 8 vCPUs (AMD EPYC, Intel Xeon).", "r²SCAN+rVV10 single point of a molecule in the DFT code, with a search for lower electronic states, 4 runs (1 to 5 atoms): 13 to 127 s each on 8 vCPUs (AMD EPYC, Intel Xeon).", "relaxations with the learned potential PET-MAD and D3(BJ) (84 atoms): 115 s on 8 vCPUs (Intel Xeon).", "search for the step's paths with the learned potential PET-MAD and D3(BJ) (85 atoms): 3,560 s on 16 vCPUs (AMD EPYC).", "starts for a second search with the learned potential PET-MAD and D3(BJ) (85 atoms): 276 s on 8 vCPUs (AMD EPYC).", "searches for saddles and their ends with a learned potential, and not DFT (85 atoms): 75 s on one shared H100.", "single points on a second search's paths with the learned potential PET-MAD and D3(BJ) (85 atoms): 100 s on 4 vCPUs (Intel Xeon).", "r²SCAN+rVV10 search for saddles and their ends in the DFT code, with the learned potential PET-MAD choosing the steps (85 atoms): 21,151 s on 16 vCPUs (Intel Xeon).", "first guesses at the step's saddles with the learned potential PET-MAD and D3(BJ) (85 atoms): 301 s on 16 vCPUs (AMD EPYC).", "relaxations with a learned potential, and not DFT (80 atoms): 10 s on one shared H100.", "checks of the proposed structures with the learned potential PET-MAD and D3(BJ) (85 atoms): 47 s on 8 vCPUs (Intel Xeon).", "rev-vdW-DF2 single point of a molecule in the DFT code, with a search for lower electronic states, 2 runs (1 to 5 atoms): 12 to 102 s each on 8 vCPUs (AMD EPYC).", "RPBE single point of a molecule in the DFT code, with a search for lower electronic states, 2 runs (1 to 5 atoms): 7 to 35 s each on 8 vCPUs (AMD EPYC).", "HSE06-D3(BJ) single point of a molecule in the DFT code, with a search for lower electronic states, 2 runs (1 to 5 atoms): 16 to 33 s each on 8 vCPUs (AMD EPYC).", "rev-vdW-DF2 single point, with a search for lower electronic states (84 atoms): 153 s on 16 vCPUs (Intel Xeon).", "RPBE single point, with a search for lower electronic states (84 atoms): 176 s on 16 vCPUs (Intel Xeon).", "HSE06-D3(BJ) single point, with a search for lower electronic states (84 atoms): 904 s on 16 vCPUs (AMD EPYC).", "rev-vdW-DF2 single points on 4 structures in the DFT code, with a search for lower electronic states (85 atoms): 1,190 s on 16 vCPUs (Intel Xeon).", "RPBE single points on 4 structures in the DFT code, with a search for lower electronic states (85 atoms): 807 s on 16 vCPUs (Intel Xeon).", "HSE06-D3(BJ) single points on 4 structures in the DFT code, with a search for lower electronic states (85 atoms): 76 s on one H100.", "r²SCAN+rVV10 force constants by finite differences in the DFT code, 5 runs (80 to 85 atoms): 1,118 to 2,104 s each on 16 vCPUs (AMD EPYC, Intel Xeon).", "r²SCAN+rVV10 force constants by finite differences in the DFT code, 2 runs (1 to 5 atoms): 77 to 80 s each on 8 vCPUs (AMD EPYC).", "search for open lines to the bond with the learned potential PET-MAD and D3(BJ) (85 atoms): 960 s on 16 vCPUs (AMD EPYC).", "r²SCAN+rVV10 search for a direct attack in the DFT code, with the learned potential PET-MAD choosing the steps, 5 runs (85 atoms): 2,017 to 9,098 s each on 16 vCPUs (AMD EPYC, Intel Xeon).", "single points of a molecule or a capped cluster in HSE06-D3(BJ), ωB97M-V, r²SCAN+rVV10, in a triple-zeta basis, in the DFT code, 5 runs (1 to 18 atoms): 4 to 127 s each on 8 vCPUs (AMD EPYC).", "CCSD(T) of a molecule or a capped cluster in a triple-zeta basis, with MP2 in a quadruple-zeta one, in the DFT code, 3 runs (17 to 18 atoms): 141 to 1,385 s each on 32 vCPUs (Intel Xeon).", "CCSD(T) of a molecule or a capped cluster in a triple-zeta basis, with MP2 in a quadruple-zeta one, in the DFT code (1 atoms): 3 s on 8 vCPUs (AMD EPYC).", "CCSD(T) of a molecule or a capped cluster in a triple-zeta basis, with MP2 in a quadruple-zeta one, in the DFT code (5 atoms): 26 s on 16 vCPUs (AMD EPYC)."]}